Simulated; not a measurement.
{"material": "amorphous SiO₂/largely crystalline HfO₂ with an oxide layer of 50% B and 50% Ca", "family": "dipole layers between amorphous silica and largely crystalline hafnia", "design": {"dopant": "Ca", "codopant": "B", "share": 50}, "added_cations_1e14_per_cm2": {"B": 3.63, "Ca": 3.63}, "method": "Learned potentials made this structure. NEP89 quenched the two films, and PET-MAD relaxed them, and then, with every mass set to 25 u, melted the middle of the stack at 5000 K, held it at 3200 K for 4.5 ps, cooled it to 1400 K in 9 ps and then to 100 K, and relaxed it. r²SCAN at 500 eV (PAW, Γ point, dipole correction) then relaxed it for up to 12 steps, towards 0.12 eV/Å. Atoms tagged 0 stayed where the potentials put them, and those tagged 2 moved as one body. The undoped stacks' and crystalline oxides' values were calculated beforehand in the DFT code, with the same PAW files. A threshold shift is the vacuum step of a blank, which is the same stack with a layer of HfO₂, less this stack's.", "check_against_measurements": "This method missed its check: for six elements, differences between mean shifts were 0.32 V off, where 0.25 was allowed and predicting no change gives 0.44. That supports a large change's direction, and not its size. The other quantities are unchecked. No measured shift was compared for B. No measured shift was compared for Ca.", "limits": "There is no silicon channel, gate metal or fixed charge, and the layer was put at the interface by hand. The potentials have no explicit long-range electrostatics. PET-MAD's energies favour large dipoles more than r²SCAN's do, so it probably exaggerates differences between layers. The slab's free faces can set its gap. The melt's height is fixed by an assumed volume for each oxide, which the added thickness mostly repeats.", "note": "This is one small glass. Its step scatters from glass to glass by 0.6 to 1.2 V, depending on the layer, so only the mean of many is a prediction. A state's shares are as the DFT code divides it among the atoms, and another division would give other shares.", "zero_of_the_shifts": "The blank only adds HfO₂ to HfO₂, which should shift nothing, yet its vacuum step lies 0.26 ± 0.05 V from that of the stack with no layer, for an unknown cause. So the zero of these shifts is unsure by about that much, and those from the blank were mostly more negative than the measured ones.", "threshold_shift_of_all_cells_V": {"mean": -0.657, "standard_error": 0.076, "cells": 128, "mean_from_the_stack_with_no_layer": -0.392}, "r2SCAN": {"vacuum_step_hafnia_less_silica_eV": -1.236, "slab_gap_eV": 4.491, "highest_filled_state_shares": {"O": 0.94, "Si": 0.03, "Hf": 0.01, "B": 0.01, "Ca": 0.01}, "lowest_empty_state_shares": {"O": 0.43, "Si": 0.0, "Hf": 0.44, "B": 0.06, "Ca": 0.07}, "threshold_shift_V": -0.687, "largest_force_left_eV_per_angstrom": 1.25, "dopants": {"B": {"effective_coordination_number": 3.1, "oxygen_bond_angstrom": 1.392, "share_of_its_oxygens_on_Si": 0.23, "share_of_its_oxygens_on_Hf": 0.69}, "Ca": {"effective_coordination_number": 5.47, "oxygen_bond_angstrom": 2.362, "share_of_its_oxygens_on_Si": 0.53, "share_of_its_oxygens_on_Hf": 0.47}}, "Si_O_Si_bridges": 44, "oxygens_on_one_Si": 8, "O_O_bonds": 0}, "structure_from_the_learned_potentials": {"cell_angstrom": [10.5, 10.5, 28.0], "elements": "O O O O O Si O Si O O O O Si O Si O Si O Si O O O O Si O Si Si Si O Si O O O Si O Si Si O Si Si O O Si O O Si O Si O O O O O O O Si Si O O O O Si O O O O O O Si O O Si O O O O Hf O Hf Hf Hf Hf O O O O O O O Hf O O O O O O Hf O Hf Hf O O O O O O Hf O O O O Hf O Hf O O O Hf O Hf O O O O Hf O O O O O Hf Hf Hf O O Hf Hf O O Hf O Hf Hf Hf B O O O Ca Ca B O O B O Ca O O O B O Ca", "tags": "111010001010100110011111111010010001111111010010001100111010000001000010112111222221212221211121221211112122112121212222221122122212111112112112111111111111111111", "positions_angstrom": [[4.194, 1.234, 10.564], [2.323, 7.934, 9.833], [6.41, 5.77, 11.166], [7.817, 4.798, 7.767], [8.345, 4.578, 12.563], [1.522, 1.25, 6.016], [5.402, 3.393, 7.51], [4.64, 0.647, 6.148], [5.63, 0.068, 12.275], [2.52, 8.545, 5.196], [4.326, 4.691, 9.592], [1.077, 5.396, 6.497], [4.478, 0.332, 9.213], [9.558, 6.74, 7.728], [8.636, 4.002, 6.611], [9.315, 1.049, 8.922], [2.877, 7.889, 11.386], [3.071, 0.876, 5.902], [10.462, 2.067, 8.37], [3.328, 9.416, 11.793], [1.939, 7.359, 12.629], [7.812, 7.033, 9.463], [2.147, 2.08, 11.988], [9.115, 7.6, 13.586], [8.285, 2.617, 10.749], [1.447, 6.507, 13.986], [4.037, 0.385, 11.997], [1.106, 8.886, 5.914], [8.679, 7.23, 12.051], [4.436, 5.568, 5.515], [0.708, 10.421, 5.454], [0.742, 2.707, 9.64], [4.964, 9.688, 5.514], [10.241, 6.297, 6.309], [1.336, 2.779, 5.411], [6.445, 9.826, 11.1], [4.792, 5.369, 11.034], [7.903, 10.456, 10.9], [0.8, 2.286, 11.229], [8.905, 1.128, 10.496], [4.069, 6.809, 11.256], [9.242, 4.974, 9.955], [2.011, 4.146, 6.043], [10.27, 1.005, 11.372], [1.316, 8.785, 7.54], [4.153, 4.334, 7.995], [10.487, 3.564, 11.901], [5.995, 3.208, 5.986], [0.04, 7.7, 5.531], [4.352, 5.691, 7.136], [7.809, 7.238, 14.505], [1.988, 7.197, 15.376], [7.597, 3.036, 5.88], [9.241, 5.176, 5.642], [3.002, 10.242, 8.977], [9.017, 3.997, 11.257], [7.415, 7.061, 11.022], [9.753, 3.099, 7.352], [6.514, 8.288, 11.517], [5.626, 4.54, 5.121], [3.855, 8.33, 7.435], [4.02, 8.399, 5.806], [4.667, 7.1, 5.069], [5.421, 1.825, 5.382], [1.115, 1.322, 7.561], [5.631, 9.809, 9.703], [2.792, 3.655, 7.396], [5.012, 0.698, 7.732], [2.661, 8.774, 8.458], [3.067, 4.83, 5.001], [4.636, 4.465, 12.347], [8.626, 5.834, 8.697], [5.708, 0.242, 19.39], [4.118, 2.654, 17.295], [2.229, 1.974, 22.997], [7.27, 7.894, 16.872], [3.889, 9.273, 18.883], [0.156, 7.301, 17.896], [7.478, 8.372, 22.57], [2.227, 5.785, 21.475], [0.478, 8.373, 22.573], [0.479, 3.121, 22.573], [7.479, 6.899, 21.182], [9.191, 0.291, 19.323], [0.478, 9.623, 20.988], [0.512, 2.036, 17.666], [0.479, 1.65, 21.183], [5.729, 7.227, 22.997], [0.479, 4.373, 20.99], [5.547, 6.725, 17.572], [9.226, 9.666, 22.944], [5.744, 5.547, 19.326], [2.361, 2.875, 19.054], [1.806, 10.226, 14.233], [9.227, 1.974, 22.996], [9.116, 3.102, 18.844], [3.979, 8.372, 22.574], [7.477, 1.649, 21.182], [5.676, 1.455, 17.806], [5.728, 5.785, 21.475], [10.279, 6.531, 13.982], [2.251, 0.213, 19.253], [5.797, 2.965, 19.196], [7.034, 5.083, 17.158], [2.228, 7.225, 22.999], [1.563, 9.993, 16.874], [5.727, 0.536, 21.472], [9.228, 7.225, 22.998], [3.883, 7.885, 17.303], [2.241, 5.439, 19.345], [3.976, 4.371, 20.991], [0.496, 9.375, 18.706], [7.478, 9.622, 20.987], [2.116, 6.524, 17.541], [3.976, 9.622, 20.989], [3.719, 0.957, 13.525], [2.226, 9.667, 22.947], [2.227, 0.536, 21.473], [0.478, 6.9, 21.184], [9.228, 0.537, 21.471], [5.728, 1.976, 22.997], [5.727, 4.417, 22.949], [7.264, 0.281, 17.345], [9.077, 8.123, 19.272], [7.478, 3.121, 22.573], [3.978, 1.649, 21.184], [2.382, 1.784, 15.298], [3.978, 6.898, 21.186], [7.476, 4.372, 20.99], [2.225, 4.416, 22.95], [7.406, 4.144, 18.956], [9.228, 5.786, 21.474], [7.505, 9.352, 18.778], [0.952, 4.864, 17.179], [9.636, 9.828, 17.141], [2.427, 1.422, 17.456], [3.973, 4.086, 18.872], [9.228, 4.415, 22.946], [2.159, 8.162, 19.0], [9.068, 1.415, 17.472], [5.728, 9.667, 22.946], [0.597, 3.867, 18.808], [0.035, 10.187, 15.347], [3.978, 3.121, 22.574], [6.991, 7.419, 15.608], [9.634, 1.408, 15.48], [9.604, 9.066, 13.981], [3.932, 5.395, 17.354], [3.113, 3.374, 13.513], [3.385, 8.975, 15.458], [2.555, 0.847, 14.329], [5.767, 8.251, 18.968], [7.319, 2.783, 17.056], [9.634, 6.977, 18.743], [7.762, 4.106, 15.089], [9.926, 4.096, 14.204], [5.735, 6.876, 15.44], [4.175, 0.08, 17.276], [9.272, 5.716, 19.202], [7.368, 4.009, 16.329], [1.694, 4.936, 13.966], [6.527, 5.263, 13.591]]}, "structure_after_r2SCAN": {"cell_angstrom": [10.5, 10.5, 28.0], "elements": "O O O O O Si O Si O O O O Si O Si O Si O Si O O O O Si O Si Si Si O Si O O O Si O Si Si O Si Si O O Si O O Si O Si O O O O O O O Si Si O O O O Si O O O O O O Si O O Si O O O O Hf O Hf Hf Hf Hf O O O O O O O Hf O O O O O O Hf O Hf Hf O O O O O O Hf O O O O Hf O Hf O O O Hf O Hf O O O O Hf O O O O O Hf Hf Hf O O Hf Hf O O Hf O Hf Hf Hf B O O O Ca Ca B O O B O Ca O O O B O Ca", "tags": "111010001010100110011111111010010001111111010010001100111010000001000010112111222221212221211121221211112122112121212222221122122212111112112112111111111111111111", "positions_angstrom": [[4.12, 1.193, 10.607], [2.376, 7.864, 9.752], [6.243, 5.709, 11.015], [7.817, 4.798, 7.767], [8.18, 4.574, 12.394], [1.522, 1.25, 6.016], [5.402, 3.393, 7.51], [4.64, 0.647, 6.148], [5.693, 0.04, 12.278], [2.52, 8.545, 5.196], [4.192, 4.616, 9.587], [1.077, 5.396, 6.497], [4.444, 0.349, 9.208], [9.558, 6.74, 7.728], [8.636, 4.002, 6.611], [9.335, 1.007, 8.882], [2.835, 7.825, 11.303], [3.071, 0.876, 5.902], [10.462, 2.067, 8.37], [3.452, 9.271, 11.787], [1.641, 7.434, 12.317], [7.642, 6.986, 9.299], [1.921, 2.022, 12.27], [8.915, 7.531, 13.276], [8.233, 2.583, 10.612], [1.185, 6.502, 13.591], [4.108, 0.28, 11.993], [1.106, 8.886, 5.914], [8.557, 7.153, 11.741], [4.436, 5.568, 5.515], [0.708, 10.421, 5.454], [0.772, 2.622, 9.686], [4.964, 9.688, 5.514], [10.241, 6.297, 6.309], [1.336, 2.779, 5.411], [6.445, 9.783, 11.06], [4.655, 5.247, 11.024], [7.903, 10.372, 10.824], [0.682, 2.257, 11.29], [8.858, 1.088, 10.433], [3.92, 6.651, 11.365], [9.263, 4.973, 9.908], [2.011, 4.146, 6.043], [10.168, 0.976, 11.392], [1.316, 8.785, 7.54], [4.153, 4.334, 7.995], [10.367, 3.55, 11.857], [5.995, 3.208, 5.986], [0.04, 7.7, 5.531], [4.352, 5.691, 7.136], [7.59, 7.213, 14.175], [1.64, 7.293, 14.921], [7.597, 3.036, 5.88], [9.241, 5.176, 5.642], [2.972, 10.247, 8.982], [8.923, 3.974, 11.171], [7.227, 6.995, 10.841], [9.753, 3.099, 7.352], [6.366, 8.228, 11.398], [5.626, 4.54, 5.121], [3.855, 8.33, 7.435], [4.02, 8.399, 5.806], [4.667, 7.1, 5.069], [5.421, 1.825, 5.382], [1.115, 1.322, 7.561], [5.609, 9.851, 9.686], [2.792, 3.655, 7.396], [5.012, 0.698, 7.732], [2.661, 8.774, 8.458], [3.067, 4.83, 5.001], [4.572, 4.299, 12.303], [8.626, 5.834, 8.697], [5.111, 0.274, 18.696], [3.562, 2.724, 16.486], [1.649, 2.001, 22.302], [6.866, 7.903, 16.432], [3.326, 9.335, 18.211], [-0.399, 7.363, 17.169], [6.899, 8.399, 21.875], [1.647, 5.813, 20.78], [-0.101, 8.4, 21.878], [-0.101, 3.149, 21.877], [6.899, 6.926, 20.487], [8.626, 0.306, 18.625], [-0.102, 9.651, 20.293], [-0.064, 2.082, 17.002], [-0.101, 1.678, 20.487], [5.15, 7.254, 22.301], [-0.101, 4.4, 20.295], [4.985, 6.787, 16.955], [8.647, 9.693, 22.248], [5.167, 5.56, 18.666], [1.797, 2.926, 18.336], [1.369, 10.317, 13.422], [8.648, 2.001, 22.301], [8.51, 3.167, 18.105], [3.399, 8.399, 21.878], [6.898, 1.676, 20.487], [5.097, 1.452, 17.083], [5.148, 5.812, 20.779], [10.045, 6.446, 13.682], [1.675, 0.262, 18.566], [5.161, 2.949, 18.507], [6.312, 5.023, 16.512], [1.648, 7.252, 22.303], [1.082, 10.058, 16.174], [5.148, 0.563, 20.777], [8.648, 7.252, 22.303], [3.375, 7.959, 16.669], [1.658, 5.458, 18.652], [3.396, 4.399, 20.296], [-0.093, 9.44, 18.006], [6.898, 9.65, 20.291], [1.584, 6.634, 16.915], [3.397, 9.649, 20.294], [3.544, 0.824, 13.434], [1.646, 9.694, 22.251], [1.648, 0.564, 20.778], [-0.101, 6.927, 20.488], [8.649, 0.564, 20.776], [5.148, 2.003, 22.302], [5.148, 4.444, 22.253], [6.689, 0.258, 16.675], [8.576, 8.185, 18.606], [6.898, 3.148, 21.878], [3.399, 1.677, 20.488], [1.637, 1.791, 14.658], [3.398, 6.925, 20.491], [6.896, 4.4, 20.294], [1.646, 4.444, 22.254], [6.757, 4.112, 18.318], [8.649, 5.813, 20.778], [6.938, 9.365, 18.146], [0.388, 4.883, 16.428], [9.179, 9.987, 16.39], [1.852, 1.473, 16.773], [3.388, 4.121, 18.164], [8.648, 4.442, 22.251], [1.592, 8.218, 18.333], [8.496, 1.436, 16.721], [5.149, 9.694, 22.25], [0.0, 3.925, 18.092], [-0.304, 10.422, 14.635], [3.399, 3.148, 21.879], [6.656, 7.487, 15.143], [9.117, 1.572, 14.786], [9.33, 9.036, 13.533], [3.385, 5.464, 16.676], [3.119, 3.449, 13.788], [2.932, 9.163, 14.764], [2.026, 1.021, 13.516], [5.193, 8.275, 18.364], [6.71, 2.74, 16.353], [9.101, 7.031, 18.046], [7.824, 4.251, 14.84], [9.938, 3.983, 14.209], [5.388, 7.044, 14.872], [3.606, 0.136, 16.592], [8.761, 5.769, 18.504], [6.974, 4.008, 15.805], [1.625, 4.985, 13.565], [6.41, 5.244, 13.377]]}, "run_times": ["melt and quench of 2 cells with the learned potential PET-MAD, 64 runs (162 atoms): 2,116 to 6,489 s each on 4 vCPUs (AMD EPYC, Intel Xeon).", "r²SCAN relaxation, 128 runs (162 atoms): 113 to 1,052 s each on 16 vCPUs (AMD EPYC, Intel Xeon).", "HSE06 single point, 4 runs (162 atoms): 430 to 796 s each on 16 vCPUs (AMD EPYC, Intel Xeon)."]}